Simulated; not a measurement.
{"material": "amorphous Ga₂₃Se₇₀Te₇", "family": "selector and phase-change alloys", "design": {"base": "Se", "second": "Ga", "second_percent": 23, "third": "Te", "third_percent": 7, "fourth": null, "fourth_percent": 0}, "nominal_atomic_percent": {"Ga": 23.0, "Se": 70.0, "Te": 7.0}, "method": "One cell of this glass. A learned potential (a NEP) made a melt of about 100 atoms at 1400 K. The DFT code then cooled it on r²SCAN+rVV10's own forces, from 1200 to 300 K at 14 K/ps under 0.3 GPa, at Γ, with large-core PAW datasets, a cutoff of 300 eV, a smearing of 0.15 eV, steps of 10 fs and a loose convergence of the electrons. It then relaxed the atoms and the volume at 0 K, with its usual datasets. One cell's values scatter about the glass's. The load was chosen to bring six trial glasses near their measured densities when a learned potential cooled them. So fast a quench leaves more disorder than a real glass has, and the composition may really crystallise or unmix. The DFT code calculated the cells in r²SCAN+rVV10 at Γ, without spin. A cell counts as relaxed if no force is over 0.15 eV/Å. A learned potential proposes how the ions follow a strain or a field, and directions in which it slides are pinned. That can leave one cell's modulus a fifth too high. The moduli are Voigt's averages, an upper bound. Neighbours are counted within 0.4 Å of the sum of their covalent radii but not across four-membered rings, and their means are over the atoms. The mean bond length averages each kind of bond's median. The formation energy is from the elements' crystals, in the same build and at the same cutoff but on their own k-meshes, with no correction. The electrons' responses are plain r²SCAN's. ε∞ and the Born charges are by perturbation theory, on a shifted 2×2×2 mesh. The spectrum is the DFT code's, of independent electrons on a 2×2×2 mesh, with the empty bands raised by HSE06's shift. Tauc's line is fitted where α is 100,000 to 400,000 per cm. The index is at 1550 nm, from that spectrum alone. The index leaves out the defects' absorption, below the Tauc gap or under 0.25 eV in r²SCAN. From that cut up to the foot of the range of Tauc's fit, or to 0.2 eV above the cut if that is higher, ε₂ is capped by a curve of Tauc's form, (1 − cut/E)², which is scaled to meet the spectrum there, so that ε₂ falls to zero with no step. That shape is a choice. The cut, and the share of ε₂ that the cap keeps, are the whole glass's. A nearly gapless cell's index can be a fifth from the others'.", "check_against_measurements": "None of these values has been checked against measurements.", "atoms_in_the_cell": {"Ga": 24, "Se": 72, "Te": 7}, "density_g_per_cm3": 4.621, "youngs_modulus_gpa": null, "mean_coordination": 2.699, "mean_bond_length_angstrom": 2.444, "formation_energy_ev_per_atom": -0.294, "static_dielectric_constant": 12.819, "refractive_index": 2.743, "tauc_gap_ev": 1.439, "bulk_modulus_gpa": null, "shear_modulus_gpa": null, "electronic_dielectric_constant": 7.697, "hse06_gap_between_levels_at_gamma_ev": 1.051, "failures": [], "structure_relaxed_by_dft": {"cubic_cell_side_angstrom": 14.367, "positions_angstrom": {"Ga": [[10.686, 3.222, 1.238], [4.787, 10.827, 9.546], [11.757, 13.275, 8.143], [0.454, 12.825, 0.442], [3.205, 1.198, 5.32], [5.473, 6.17, 3.967], [8.456, 6.873, 5.248], [1.519, 10.718, 3.184], [13.579, 4.089, 8.047], [5.941, 7.871, 11.585], [10.095, 2.064, 7.26], [2.921, 9.732, 13.05], [11.288, 13.663, 5.199], [2.845, 8.393, 5.117], [8.206, 10.843, 12.048], [8.973, 7.426, 13.375], [2.683, 2.094, 8.61], [10.67, 5.31, 7.516], [0.977, 2.97, 11.146], [12.69, 0.158, 2.089], [2.142, 4.577, 6.013], [8.657, 13.496, 7.003], [5.331, 13.796, 8.113], [3.096, 1.09, 13.183]], "Se": [[6.513, 7.801, 2.488], [5.077, 13.013, 10.344], [14.085, 1.948, 12.9], [7.66, 12.459, 0.803], [8.25, 8.73, 3.794], [1.476, 2.637, 4.728], [9.312, 0.83, 5.297], [11.878, 3.483, 6.383], [1.042, 12.86, 4.219], [10.424, 11.816, 6.627], [3.757, 8.496, 7.302], [5.735, 4.269, 2.405], [0.572, 9.839, 12.464], [3.689, 4.276, 1.356], [0.232, 8.401, 10.655], [3.709, 10.004, 3.641], [3.738, 11.999, 13.411], [8.879, 4.724, 4.149], [5.23, 0.871, 14.246], [8.786, 10.919, 9.718], [5.818, 11.383, 1.773], [1.152, 5.35, 11.159], [11.006, 11.969, 0.285], [10.637, 11.325, 12.414], [3.771, 4.016, 7.708], [6.385, 2.656, 13.211], [12.367, 6.105, 3.403], [1.484, 2.424, 0.04], [5.472, 5.716, 12.498], [13.203, 10.15, 5.639], [6.423, 1.548, 7.972], [10.011, 7.698, 11.171], [2.974, 14.335, 7.44], [6.608, 12.329, 6.719], [0.19, 6.903, 0.48], [2.984, 6.162, 4.253], [10.16, 7.468, 6.834], [9.687, 0.905, 13.209], [0.37, 5.837, 6.982], [7.069, 12.724, 12.898], [12.595, 13.701, 14.055], [6.387, 6.085, 6.146], [0.389, 8.783, 4.416], [14.037, 5.23, 2.091], [9.795, 0.269, 8.918], [1.828, 13.302, 12.801], [0.233, 2.1, 8.978], [13.052, 0.09, 6.55], [3.321, 2.296, 11.033], [12.07, 5.279, 9.61], [12.782, 9.028, 7.604], [12.438, 2.409, 2.602], [12.853, 12.415, 10.071], [7.167, 9.049, 13.341], [9.005, 1.518, 0.939], [0.4, 10.592, 1.069], [3.672, 8.359, 0.526], [8.498, 5.152, 13.876], [8.754, 3.916, 8.217], [4.277, 13.657, 4.126], [6.326, 0.545, 3.959], [7.165, 7.333, 9.635], [3.437, 10.841, 7.547], [10.733, 8.32, 0.436], [10.196, 5.478, 2.366], [11.76, 12.645, 3.135], [3.998, 12.919, 1.718], [10.759, 4.483, 13.48], [0.883, 14.323, 2.347], [3.908, 8.984, 10.919], [7.885, 1.782, 11.679], [0.606, 9.541, 8.524]], "Te": [[3.322, 6.103, 13.768], [10.001, 3.788, 10.591], [5.628, 2.383, 5.684], [11.819, 8.748, 12.574], [7.009, 9.63, 8.424], [0.751, 12.045, 8.995], [13.552, 5.852, 12.712]]}}, "notes_on_the_results": {"why_null": "Values of youngs_modulus_gpa, bulk_modulus_gpa and shear_modulus_gpa that aren't known to be sound are left out."}, "run_times": ["melt and quench on a learned NEP in LAMMPS, and an anneal on PET-MAD-S 1.6, of which only 4 hot melts are used here, 6 runs (97 to 103 atoms): 830 to 1,284 s each on 4 vCPUs (AMD EPYC, Intel Xeon).", "r²SCAN+rVV10 dynamics in the DFT code, for one of a quench's four stages, 16 runs (97 to 103 atoms): 204 to 461 s each on one H100.", "r²SCAN+rVV10 relaxation, 4 runs (97 to 103 atoms): 100 to 253 s each on 8 vCPUs (AMD EPYC).", "r²SCAN optical spectrum and HSE06 levels in the DFT code, 4 runs (97 to 103 atoms): 163 to 380 s each on 16 vCPUs (Intel Xeon).", "r²SCAN+rVV10 elastic constants in the DFT code, with the ions' moves proposed by the learned potential PET-MAD-S 1.6, 4 runs (97 to 103 atoms): 163 to 445 s each on 16 vCPUs (AMD EPYC, Intel Xeon).", "r²SCAN response to a field in the DFT code, 2 runs (97 to 103 atoms): 19 to 27 s each on one H100.", "r²SCAN+rVV10 force constants in the DFT code, along moves proposed by the learned potential PET-MAD-S 1.6, 2 runs (97 to 103 atoms): 143 to 216 s each on 16 vCPUs (AMD EPYC, Intel Xeon)."]}